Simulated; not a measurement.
{"formula": "SmScO3", "space_group": "Pnma", "property": "the electronic and static permittivities, Born charges and optical vibrations at Γ", "method": {"name": "the dielectric response, starting from the crystal as relaxed in PBE", "program": "our DFT code", "run_in": "PBE", "as_run": ["Our DFT code calculated the response to a field and the vibrations at Γ by perturbation theory in PBE, for the relaxed crystal."], "by_quantity": ["birefringence: PBE, of the electrons alone, at long wavelengths; in size", "refractive index: PBE, of the electrons alone, at long wavelengths"], "in_general": "Perturbation theory gives the electronic permittivity and, except in most magnets, the Born charges. Where it can't take the ground state's functional, another stands in. Harmonic vibrations give the ions' part. Against measurements, r²SCAN's electronic permittivity was typically 5% off (HSE06's 2%), at worst 31% high or 66% low, and the top frequency 3%. Across 120 crystals, r²SCAN's static permittivity was typically 4% off below 20, and 21% above. Our DFT code gives the electrons' response and force constants. A repeat uses VASP. Our own scripts take slopes where runs give only forces or Berry phases, impose symmetry and sum rules, find the modes, and apply Gonze and Lee's formulas.", "caveats": ["Our PAW files hold the 4f electrons of Sm in the core, as those of a trivalent ion, so its 4f moments and levels are left out unless a method treats that shell by name."]}, "notes": ["Our DFT code calculated the response to a field and the vibrations at Γ by perturbation theory in PBE, for the relaxed crystal."], "values": {"electronic_permittivity": 4.83, "static_permittivity": 27.6, "refractive_index": 2.197, "birefringence": 0.063, "lowest_optical_vibration_at_Γ_in_cm⁻¹": 84, "highest_vibration_at_Γ_without_the_longitudinal_shift_in_cm⁻¹": 637, "highest_vibration_at_Γ_with_the_longitudinal_shift_in_cm⁻¹": 643}, "structure": {"cell": {"a": 5.804, "b": 8.035, "c": 5.545}, "sites": [["Sm", "4c", 0.0592, 0.25, 0.482], ["Sc", "4a", 0, 0, 0], ["O", "4c", 0.4528, 0.25, 0.618], ["O", "8d", 0.1977, 0.5622, 0.6962]], "relaxed_in": "PBE", "starting_structure": "a measured one from the Crystallography Open Database"}, "notes_on_the_results": {"notes": ["Electronic permittivity ε∞, with the ions held: 4.89 along a, 4.66 along b and 4.93 along c, with a mean of 4.83. Well below the gap and above the vibrations, the mean gives a refractive index of 2.197, and the birefringence is 0.063.", "Born charges in e, as means over directions: Sm +3.92 (principal values +3.56, +3.91 and +4.29), Sc +4.04, O1 −2.67 (principal values −3.10, −2.94 and −1.97), O2 −2.64 (principal values −3.33, −2.48 and −2.13).", "Static permittivity, with the ions free and the cell held: 24.6 along a, 29.4 along b and 28.7 along c, with a mean of 27.6. Of the 22.8 that the ions add to the mean, 4.62 comes from the vibration at 128 cm⁻¹ (kinetic energy 68% O, 20% Sm and 11% Sc), 3.93 from that at 161 cm⁻¹ (55% O, 29% Sm and 15% Sc) and 2.15 from that at 186 cm⁻¹ (43% O, 33% Sm and 24% Sc). The lowest vibration that adds 0.1 or more is at 96 cm⁻¹ (82% Sm and 13% Sc), and adds 0.24. The polar vibrations' mean frequency, weighted by what each adds and taken over inverse squares, is 183 cm⁻¹.", "Optical vibrations at Γ, without the longitudinal shift, run from 84 to 637 cm⁻¹, and number 57. The lowest one's kinetic energy is 77% Sm and 17% O, and the highest one's 100% O. With the field that a long polar wave brings, the highest frequency in any direction is 643 cm⁻¹, and that vibration's kinetic energy is 76% O and 20% Sc."]}, "run_times": {"this_calculation": ["Our DFT code, PBE DFPT Γ-point phonons, permittivity and Born charges with their ground state (20 atoms, 36 k-points, 144-point k-mesh for the field's response in a reduced basis): 2.7 min on 16 vCPUs (AMD EPYC)."]}}